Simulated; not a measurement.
{"material": "monolayer MoS₂ on RuO₂(110)", "family": "contacts to monolayer semiconductors", "design": {"channel": "MoS2", "contact": "RuO2", "face": null}, "system": "monolayer MoS₂ on RuO₂(110)", "channel": "MoS₂", "contact": "RuO₂", "contact_structure": "rutile", "contact_face": "(110)", "method": "One unstrained sheet on a slab of the contact, relaxed in r²SCAN+rVV10 by our DFT code, with 0.1 eV of Gaussian smearing, from a structure that the learned potential PET-MAD had chosen and relaxed. The free sheet's HSE06 band edges, with spin–orbit shifts from r²SCAN in VASP, are placed by the electrostatic potential at the sheet's innermost atoms. The values are the cells' weighted mean.", "check_against_measurements": {"summary": "Against published spectra of 18 monolayers on clean conductors (such as those of Bruix et al.), hole barriers were 0.20 eV off (root mean square, and 0.64 at worst), and the change from one channel to another 0.13 eV off, while three monolayer transistors' electron barriers (Xing et al. and Liu et al.) were 0.16 to 0.63 eV under the calculated ones. The change from one contact to another is much less sure: in those spectra it was 0.23 eV off, no better than predicting no change (0.20), and in devices, mostly of thicker flakes that were calculated as one sheet, it was 0.34 eV off against 0.42, a gain that rests on one laboratory's series, with only 5 of 14 large calculated changes measured at half their size or more. One more measured contact gave no result, as its relaxation didn't settle. A later comparison, with one spectrum each of MoSSe, WSSe, PtTe₂, phosphorene, arsenene and PbI₂ (such as that of Sakano et al.), was worse: their hole barriers were 0.38 eV off (0.73 for phosphorene), and a change of channel 0.41 eV, against 0.73 for predicting none. Beyond those, only the dichalcogenides of Mo and W, PtSe₂, InSe and GaSe were compared. The other properties, the metallic compounds and most of the other contacts weren't.", "properties": {"electron barrier": {"bar": "missed, with an error of 0.23 eV in a change of contact in spectra, against 0.20 for predicting no change, though it met the bar in devices and, over all the spectra, for a change of channel", "least_change_taken_as_resolved": "0.45 eV"}, "hole barrier": {"bar": "missed, with an error of 0.23 eV in a change of contact in spectra, against 0.20 for predicting no change, though it met the bar in devices and, over all the spectra, for a change of channel", "least_change_taken_as_resolved": "0.45 eV"}}, "failed": {"a barrier's change between two contacts, against spectra": "an error in a change of 0.23 eV, against a bar of 0.40 and 0.20 for predicting no change, though it beat that against devices"}}, "limits": "This is an ideal, clean and static contact to an undoped sheet, unlike a metal that is evaporated straight onto one. The free sheet's edges are moved rigidly, which leaves out the contact's screening of the gap and the mixing of their states. Barriers read from transistors can be far lower. Only pure Fe, Co and Ni have spin, and no charge density wave is looked for, though a contact's free top layer can relax into one. The sheet can shift one thin slab's work function by up to about 0.3 eV.", "definitions": "The electron barrier is the sheet's conduction edge less the Fermi level, and the hole barrier the Fermi level less its valence edge. The spacing is between the two facing planes of atoms. The work of separation parts the two without letting either relax.", "free_sheet": {"structure": "2H", "lattice_A": [3.172, 3.172], "ionisation_energy_eV": 6.305, "electron_affinity_eV": 4.228}, "values": {"electron_barrier_eV": 1.158, "hole_barrier_eV": 0.919, "work_function_of_slab_underside_eV": 5.511, "vacuum_level_change_on_adding_sheet_eV": -0.124, "rigid_work_of_separation_J_per_m2": 0.44, "spacing_between_outer_planes_A": 2.345}, "cells": [{"contact_thickness": "9 planes", "contact_strains": [0.0387, -0.0373], "area_A2": 78.44, "weight": 0.5, "values": {"electron_barrier_eV": 1.164, "hole_barrier_eV": 0.914, "work_function_of_slab_underside_eV": 5.508, "vacuum_level_change_on_adding_sheet_eV": -0.116, "rigid_work_of_separation_J_per_m2": 0.439, "spacing_between_outer_planes_A": 2.342}, "largest_force_eV_per_A": 0.038, "structure_from_learned_potential": {"cell_A": [[3.172, 0.0, 0.0], [-1.586, 24.726, 0.0], [0.0, 0.0, 28.104]], "symbols": ["Mo", "S", "S", "Mo", "S", "S", "Mo", "S", "S", "Mo", "S", "S", "Mo", "S", "S", "Mo", "S", "S", "Mo", "S", "S", "Mo", "S", "S", "Mo", "S", "S", "O", "O", "O", "O", "O", "O", "O", "O", "O", "O", "O", "O", "Ru", "Ru", "Ru", "Ru", "Ru", "Ru", "Ru", "Ru", "O", "O", "O", "O", "O", "O", "O", "O", "O", "O", "O", "O", "O", "O", "O", "O", "Ru", "Ru", "Ru", "Ru", "Ru", "Ru", "Ru", "Ru", "O", "O", "O", "O", "O", "O", "O", "O", "O", "O", "O", "O", "O", "O", "O", "O", "Ru", "Ru", "Ru", "Ru", "Ru", "Ru", "Ru", "Ru", "O", "O", "O", "O"], "positions_A": [[3.246, 0.94, 19.476], [3.233, 2.747, 21.054], [3.23, 2.793, 17.928], [4.815, 3.678, 19.51], [4.811, 5.492, 21.1], [4.803, 5.528, 18.005], [3.225, 6.429, 19.554], [3.24, 8.264, 21.104], [3.238, 8.255, 17.985], [4.83, 9.166, 19.543], [4.849, 11.014, 21.078], [4.848, 10.968, 17.968], [3.27, 11.905, 19.505], [3.291, 13.77, 21.032], [3.3, 13.724, 17.933], [4.884, 14.666, 19.462], [4.887, 16.526, 20.972], [4.894, 16.464, 17.855], [3.304, 17.409, 19.399], [3.301, 19.247, 20.958], [3.312, 19.252, 17.874], [4.887, 20.17, 19.406], [4.864, 21.996, 20.951], [4.867, 22.001, 17.823], [3.273, 22.908, 19.398], [3.252, 24.708, 21.004], [3.249, 24.782, 17.923], [-1.207, 18.527, 15.541], [-0.802, 12.37, 15.545], [-0.382, 6.2, 15.54], [0.006, -0.011, 15.536], [0.553, 16.615, 14.45], [0.969, 10.43, 14.477], [1.374, 4.249, 14.474], [0.166, 22.796, 14.449], [0.216, 20.475, 14.473], [0.61, 14.298, 14.471], [1.028, 8.113, 14.454], [1.426, 1.927, 14.458], [0.385, 18.542, 14.458], [0.788, 12.364, 14.469], [1.199, 6.182, 14.463], [1.589, -0.003, 14.452], [-1.006, 15.458, 14.344], [-0.587, 9.27, 14.343], [-0.185, 3.088, 14.348], [-1.396, 21.638, 14.351], [-1.19, 18.544, 13.184], [-0.793, 12.363, 13.184], [-0.396, 6.181, 13.184], [0.0, 0.0, 13.184], [-1.388, 21.635, 12.467], [-0.991, 15.454, 12.467], [-0.595, 9.272, 12.467], [-0.198, 3.091, 12.467], [0.319, 19.747, 11.252], [0.716, 13.566, 11.252], [1.112, 7.384, 11.252], [1.509, 1.203, 11.252], [0.077, 23.523, 11.252], [0.474, 17.341, 11.252], [0.87, 11.16, 11.252], [1.267, 4.979, 11.252], [0.198, 21.635, 11.251], [0.595, 15.454, 11.251], [0.991, 9.272, 11.251], [1.388, 3.091, 11.251], [-1.19, 18.544, 11.251], [-0.793, 12.363, 11.251], [-0.396, 6.181, 11.251], [0.0, 0.0, 11.251], [-1.388, 21.635, 10.012], [-0.991, 15.454, 10.012], [-0.595, 9.272, 10.012], [-0.198, 3.091, 10.012], [0.0, 0.0, 9.342], [-1.19, 18.544, 9.342], [-0.793, 12.363, 9.342], [-0.396, 6.181, 9.342], [0.121, 22.838, 8.026], [0.518, 16.656, 8.026], [0.914, 10.475, 8.026], [1.311, 4.294, 8.026], [1.465, 1.888, 8.026], [0.275, 20.432, 8.026], [0.672, 14.251, 8.026], [1.068, 8.069, 8.026], [1.586, 0.0, 8.097], [0.396, 18.544, 8.097], [0.793, 12.363, 8.097], [1.19, 6.181, 8.097], [-1.388, 21.635, 8.097], [-0.991, 15.454, 8.097], [-0.595, 9.272, 8.097], [-0.198, 3.091, 8.097], [0.0, 0.0, 7.0], [-1.19, 18.544, 7.0], [-0.793, 12.363, 7.0], [-0.396, 6.181, 7.0]]}, "structure_after_dft": {"cell_A": [[3.172, 0.0, 0.0], [-1.586, 24.726, 0.0], [0.0, 0.0, 28.104]], "symbols": ["Mo", "S", "S", "Mo", "S", "S", "Mo", "S", "S", "Mo", "S", "S", "Mo", "S", "S", "Mo", "S", "S", "Mo", "S", "S", "Mo", "S", "S", "Mo", "S", "S", "O", "O", "O", "O", "O", "O", "O", "O", "O", "O", "O", "O", "Ru", "Ru", "Ru", "Ru", "Ru", "Ru", "Ru", "Ru", "O", "O", "O", "O", "O", "O", "O", "O", "O", "O", "O", "O", "O", "O", "O", "O", "Ru", "Ru", "Ru", "Ru", "Ru", "Ru", "Ru", "Ru", "O", "O", "O", "O", "O", "O", "O", "O", "O", "O", "O", "O", "O", "O", "O", "O", "Ru", "Ru", "Ru", "Ru", "Ru", "Ru", "Ru", "Ru", "O", "O", "O", "O"], "positions_A": [[3.235, 0.922, 19.427], [3.22, 2.738, 20.993], [3.217, 2.772, 17.861], [4.802, 3.668, 19.448], [4.795, 5.479, 21.039], [4.788, 5.516, 17.945], [3.208, 6.415, 19.494], [3.222, 8.247, 21.051], [3.22, 8.249, 17.929], [4.812, 9.16, 19.494], [4.832, 11.008, 21.029], [4.831, 10.964, 17.922], [3.252, 11.905, 19.46], [3.276, 13.758, 20.997], [3.28, 13.725, 17.893], [4.868, 14.656, 19.43], [4.876, 16.517, 20.936], [4.881, 16.448, 17.814], [3.292, 17.401, 19.361], [3.292, 19.235, 20.926], [3.298, 19.244, 17.837], [4.876, 20.154, 19.372], [4.855, 21.988, 20.904], [4.857, 21.977, 17.769], [3.263, 22.898, 19.348], [3.242, 24.695, 20.96], [3.239, 24.769, 17.877], [-1.207, 18.531, 15.53], [-0.8, 12.387, 15.533], [-0.376, 6.211, 15.53], [0.007, -0.014, 15.525], [0.552, 16.626, 14.428], [0.975, 10.442, 14.45], [1.379, 4.258, 14.456], [0.163, 22.805, 14.434], [0.216, 20.467, 14.45], [0.614, 14.29, 14.442], [1.037, 8.103, 14.429], [1.431, 1.917, 14.436], [0.385, 18.545, 14.457], [0.789, 12.365, 14.466], [1.203, 6.18, 14.462], [1.591, -0.003, 14.453], [-1.004, 15.46, 14.342], [-0.579, 9.27, 14.341], [-0.18, 3.086, 14.352], [-1.397, 21.639, 14.354], [-1.19, 18.544, 13.185], [-0.793, 12.363, 13.185], [-0.396, 6.181, 13.185], [0.0, 0.0, 13.185], [-1.388, 21.635, 12.471], [-0.991, 15.454, 12.471], [-0.595, 9.272, 12.471], [-0.198, 3.091, 12.471], [0.319, 19.747, 11.265], [0.716, 13.566, 11.265], [1.112, 7.384, 11.265], [1.509, 1.203, 11.265], [0.077, 23.523, 11.265], [0.474, 17.341, 11.265], [0.87, 11.16, 11.265], [1.267, 4.979, 11.265], [0.198, 21.635, 11.264], [0.595, 15.454, 11.264], [0.991, 9.272, 11.264], [1.388, 3.091, 11.264], [-1.19, 18.544, 11.264], [-0.793, 12.363, 11.264], [-0.396, 6.181, 11.264], [0.0, 0.0, 11.264], [-1.388, 21.635, 10.03], [-0.991, 15.454, 10.03], [-0.595, 9.272, 10.03], [-0.198, 3.091, 10.03], [0.0, 0.0, 9.372], [-1.19, 18.544, 9.372], [-0.793, 12.363, 9.372], [-0.396, 6.181, 9.372], [0.121, 22.838, 8.061], [0.518, 16.656, 8.061], [0.914, 10.475, 8.061], [1.311, 4.294, 8.061], [1.465, 1.888, 8.061], [0.275, 20.432, 8.061], [0.672, 14.251, 8.061], [1.068, 8.069, 8.061], [1.586, 0.0, 8.125], [0.396, 18.544, 8.125], [0.793, 12.363, 8.125], [1.19, 6.181, 8.125], [-1.388, 21.635, 8.125], [-0.991, 15.454, 8.125], [-0.595, 9.272, 8.125], [-0.198, 3.091, 8.125], [0.0, 0.0, 7.042], [-1.19, 18.544, 7.042], [-0.793, 12.363, 7.042], [-0.396, 6.181, 7.042]]}}, {"contact_thickness": "12 planes", "contact_strains": [0.0387, -0.0373], "area_A2": 78.44, "weight": 0.5, "values": {"electron_barrier_eV": 1.153, "hole_barrier_eV": 0.924, "work_function_of_slab_underside_eV": 5.515, "vacuum_level_change_on_adding_sheet_eV": -0.133, "rigid_work_of_separation_J_per_m2": 0.441, "spacing_between_outer_planes_A": 2.347}, "largest_force_eV_per_A": 0.01, "structure_from_learned_potential": {"cell_A": [[3.172, 0.0, 0.0], [-1.586, 24.726, 0.0], [0.0, 0.0, 31.251]], "symbols": ["Mo", "S", "S", "Mo", "S", "S", "Mo", "S", "S", "Mo", "S", "S", "Mo", "S", "S", "Mo", "S", "S", "Mo", "S", "S", "Mo", "S", "S", "Mo", "S", "S", "O", "O", "O", "O", "O", "O", "O", "O", "O", "O", "O", "O", "Ru", "Ru", "Ru", "Ru", "Ru", "Ru", "Ru", "Ru", "O", "O", "O", "O", "O", "O", "O", "O", "O", "O", "O", "O", "O", "O", "O", "O", "Ru", "Ru", "Ru", "Ru", "Ru", "Ru", "Ru", "Ru", "O", "O", "O", "O", "O", "O", "O", "O", "O", "O", "O", "O", "O", "O", "O", "O", "Ru", "Ru", "Ru", "Ru", "Ru", "Ru", "Ru", "Ru", "O", "O", "O", "O", "O", "O", "O", "O", "O", "O", "O", "O", "O", "O", "O", "O", "Ru", "Ru", "Ru", "Ru", "Ru", "Ru", "Ru", "Ru", "O", "O", "O", "O"], "positions_A": [[3.239, 0.948, 22.621], [3.225, 2.757, 24.198], [3.222, 2.801, 21.072], [4.807, 3.687, 22.654], [4.802, 5.501, 24.245], [4.794, 5.539, 21.15], [3.216, 6.439, 22.7], [3.23, 8.272, 24.251], [3.229, 8.266, 21.131], [4.82, 9.175, 22.69], [4.84, 11.022, 24.227], [4.838, 10.978, 21.117], [3.261, 11.914, 22.655], [3.282, 13.778, 24.183], [3.292, 13.734, 21.083], [4.876, 14.675, 22.613], [4.88, 16.535, 24.123], [4.886, 16.473, 21.006], [3.297, 17.417, 22.55], [3.294, 19.257, 24.108], [3.305, 19.261, 21.025], [4.88, 20.179, 22.556], [4.857, 22.007, 24.099], [4.86, 22.008, 20.971], [3.266, 22.917, 22.545], [3.244, 24.718, 24.15], [3.242, 24.79, 21.07], [-1.208, 18.528, 18.689], [-0.801, 12.371, 18.693], [-0.382, 6.2, 18.687], [0.006, -0.011, 18.684], [0.554, 16.615, 17.6], [0.97, 10.431, 17.627], [1.374, 4.249, 17.624], [0.166, 22.796, 17.598], [0.215, 20.475, 17.624], [0.61, 14.298, 17.621], [1.028, 8.113, 17.604], [1.426, 1.926, 17.608], [0.385, 18.542, 17.606], [0.788, 12.364, 17.617], [1.199, 6.182, 17.61], [1.589, -0.004, 17.6], [-1.006, 15.459, 17.494], [-0.586, 9.27, 17.493], [-0.185, 3.088, 17.499], [-1.396, 21.638, 17.502], [-1.19, 18.544, 16.33], [-0.793, 12.363, 16.33], [-0.396, 6.181, 16.33], [0.0, 0.0, 16.33], [-1.388, 21.635, 15.619], [-0.991, 15.454, 15.619], [-0.595, 9.272, 15.619], [-0.198, 3.091, 15.619], [0.319, 19.747, 14.399], [0.716, 13.566, 14.399], [1.112, 7.384, 14.399], [1.509, 1.203, 14.399], [0.077, 23.523, 14.399], [0.474, 17.341, 14.399], [0.87, 11.16, 14.399], [1.267, 4.979, 14.399], [0.198, 21.635, 14.406], [0.595, 15.454, 14.406], [0.991, 9.272, 14.406], [1.388, 3.091, 14.406], [-1.19, 18.544, 14.406], [-0.793, 12.363, 14.406], [-0.396, 6.181, 14.406], [0.0, 0.0, 14.406], [-1.388, 21.635, 13.191], [-0.991, 15.454, 13.191], [-0.595, 9.272, 13.191], [-0.198, 3.091, 13.191], [0.0, 0.0, 12.463], [-1.19, 18.544, 12.463], [-0.793, 12.363, 12.463], [-0.396, 6.181, 12.463], [0.121, 22.838, 11.254], [0.518, 16.656, 11.254], [0.914, 10.475, 11.254], [1.311, 4.294, 11.254], [1.465, 1.888, 11.254], [0.275, 20.432, 11.254], [0.672, 14.251, 11.254], [1.068, 8.069, 11.254], [1.586, 0.0, 11.247], [0.396, 18.544, 11.247], [0.793, 12.363, 11.247], [1.19, 6.181, 11.247], [-1.388, 21.635, 11.247], [-0.991, 15.454, 11.247], [-0.595, 9.272, 11.247], [-0.198, 3.091, 11.247], [0.0, 0.0, 10.013], [-1.19, 18.544, 10.013], [-0.793, 12.363, 10.013], [-0.396, 6.181, 10.013], [-0.198, 3.091, 9.342], [-1.388, 21.635, 9.342], [-0.991, 15.454, 9.342], [-0.595, 9.272, 9.342], [1.509, 1.203, 8.026], [0.319, 19.747, 8.026], [0.716, 13.566, 8.026], [1.112, 7.384, 8.026], [1.267, 4.979, 8.026], [0.077, 23.523, 8.026], [0.474, 17.341, 8.026], [0.87, 11.16, 8.026], [1.388, 3.091, 8.098], [0.198, 21.635, 8.098], [0.595, 15.454, 8.098], [0.991, 9.272, 8.098], [0.0, 0.0, 8.098], [-1.19, 18.544, 8.098], [-0.793, 12.363, 8.098], [-0.396, 6.181, 8.098], [-0.198, 3.091, 7.0], [-1.388, 21.635, 7.0], [-0.991, 15.454, 7.0], [-0.595, 9.272, 7.0]]}, "structure_after_dft": {"cell_A": [[3.172, 0.0, 0.0], [-1.586, 24.726, 0.0], [0.0, 0.0, 31.251]], "symbols": ["Mo", "S", "S", "Mo", "S", "S", "Mo", "S", "S", "Mo", "S", "S", "Mo", "S", "S", "Mo", "S", "S", "Mo", "S", "S", "Mo", "S", "S", "Mo", "S", "S", "O", "O", "O", "O", "O", "O", "O", "O", "O", "O", "O", "O", "Ru", "Ru", "Ru", "Ru", "Ru", "Ru", "Ru", "Ru", "O", "O", "O", "O", "O", "O", "O", "O", "O", "O", "O", "O", "O", "O", "O", "O", "Ru", "Ru", "Ru", "Ru", "Ru", "Ru", "Ru", "Ru", "O", "O", "O", "O", "O", "O", "O", "O", "O", "O", "O", "O", "O", "O", "O", "O", "Ru", "Ru", "Ru", "Ru", "Ru", "Ru", "Ru", "Ru", "O", "O", "O", "O", "O", "O", "O", "O", "O", "O", "O", "O", "O", "O", "O", "O", "Ru", "Ru", "Ru", "Ru", "Ru", "Ru", "Ru", "Ru", "O", "O", "O", "O"], "positions_A": [[3.226, 0.931, 22.574], [3.21, 2.748, 24.137], [3.206, 2.78, 21.005], [4.792, 3.677, 22.591], [4.786, 5.486, 24.184], [4.778, 5.523, 21.088], [3.198, 6.421, 22.638], [3.212, 8.253, 24.194], [3.209, 8.256, 21.073], [4.802, 9.167, 22.638], [4.822, 11.014, 24.174], [4.821, 10.973, 21.067], [3.242, 11.914, 22.606], [3.266, 13.765, 24.145], [3.27, 13.734, 21.039], [4.858, 14.663, 22.577], [4.866, 16.525, 24.082], [4.872, 16.458, 20.963], [3.282, 17.412, 22.51], [3.282, 19.244, 24.076], [3.288, 19.254, 20.985], [4.866, 20.162, 22.521], [4.846, 21.999, 24.053], [4.848, 21.987, 20.92], [3.254, 22.911, 22.498], [3.233, 24.708, 24.109], [3.23, 24.779, 21.023], [-1.208, 18.532, 18.672], [-0.8, 12.389, 18.674], [-0.377, 6.21, 18.67], [0.007, -0.015, 18.666], [0.551, 16.625, 17.577], [0.974, 10.44, 17.599], [1.377, 4.256, 17.604], [0.162, 22.804, 17.582], [0.216, 20.468, 17.598], [0.615, 14.291, 17.59], [1.038, 8.104, 17.577], [1.43, 1.918, 17.585], [0.384, 18.545, 17.6], [0.789, 12.364, 17.609], [1.203, 6.18, 17.605], [1.591, -0.002, 17.596], [-1.005, 15.46, 17.487], [-0.579, 9.269, 17.487], [-0.182, 3.086, 17.498], [-1.398, 21.639, 17.499], [-1.19, 18.544, 16.328], [-0.793, 12.363, 16.328], [-0.396, 6.181, 16.328], [0.0, 0.0, 16.328], [-1.388, 21.635, 15.618], [-0.991, 15.454, 15.618], [-0.595, 9.272, 15.618], [-0.198, 3.091, 15.618], [0.319, 19.747, 14.415], [0.716, 13.566, 14.415], [1.112, 7.384, 14.415], [1.509, 1.203, 14.415], [0.077, 23.523, 14.415], [0.474, 17.341, 14.415], [0.87, 11.16, 14.415], [1.267, 4.979, 14.415], [0.198, 21.635, 14.413], [0.595, 15.454, 14.413], [0.991, 9.272, 14.413], [1.388, 3.091, 14.413], [-1.19, 18.544, 14.413], [-0.793, 12.363, 14.413], [-0.396, 6.181, 14.413], [0.0, 0.0, 14.413], [-1.388, 21.635, 13.196], [-0.991, 15.454, 13.196], [-0.595, 9.272, 13.196], [-0.198, 3.091, 13.196], [0.0, 0.0, 12.479], [-1.19, 18.544, 12.479], [-0.793, 12.363, 12.479], [-0.396, 6.181, 12.479], [0.121, 22.838, 11.26], [0.518, 16.656, 11.26], [0.914, 10.475, 11.26], [1.311, 4.294, 11.26], [1.465, 1.888, 11.26], [0.275, 20.432, 11.26], [0.672, 14.251, 11.26], [1.068, 8.069, 11.26], [1.586, 0.0, 11.261], [0.396, 18.544, 11.261], [0.793, 12.363, 11.261], [1.19, 6.181, 11.261], [-1.388, 21.635, 11.261], [-0.991, 15.454, 11.261], [-0.595, 9.272, 11.261], [-0.198, 3.091, 11.261], [0.0, 0.0, 10.029], [-1.19, 18.544, 10.029], [-0.793, 12.363, 10.029], [-0.396, 6.181, 10.029], [-0.198, 3.091, 9.369], [-1.388, 21.635, 9.369], [-0.991, 15.454, 9.369], [-0.595, 9.272, 9.369], [1.509, 1.203, 8.058], [0.319, 19.747, 8.058], [0.716, 13.566, 8.058], [1.112, 7.384, 8.058], [1.267, 4.979, 8.058], [0.077, 23.523, 8.058], [0.474, 17.341, 8.058], [0.87, 11.16, 8.058], [1.388, 3.091, 8.126], [0.198, 21.635, 8.126], [0.595, 15.454, 8.126], [0.991, 9.272, 8.126], [0.0, 0.0, 8.126], [-1.19, 18.544, 8.126], [-0.793, 12.363, 8.126], [-0.396, 6.181, 8.126], [-0.198, 3.091, 7.042], [-1.388, 21.635, 7.042], [-0.991, 15.454, 7.042], [-0.595, 9.272, 7.042]]}}], "run_times": ["starting structure from the learned potential PET-MAD, 2 runs (99 to 123 atoms): 92 to 111 s each on 16 vCPUs (AMD EPYC).", "r²SCAN+rVV10 relaxation in our DFT code, 2 runs (99 to 123 atoms): 694 to 1,269 s each on 60 vCPUs (AMD EPYC).", "r²SCAN+rVV10 single point in our DFT code, 2 runs (99 to 123 atoms): 130 to 156 s each on 60 vCPUs (AMD EPYC).", "r²SCAN+rVV10 single points on the whole and its two parts in our DFT code, 2 runs (99 to 123 atoms): 157 to 228 s each on 60 vCPUs (AMD EPYC)."]}